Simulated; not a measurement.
{"formula": "Ba3MgSb2O9", "space_group": "P6_3/mmc", "property": "electric field gradients and quadrupole couplings", "method": {"name": "r²SCAN", "program": "dft", "known_error": "In our tests on 74 crystals, 83 quadrupole couplings of various elements lay typically 10% from the measured ones, and within 25% four times in five, though small ones can be far off."}, "notes": ["The gradients are for atoms at rest. Vzz is the tensor's principal value of largest size. A coupling is the size of eQVzz/h, for the isotope's tabulated quadrupole moment Q (Stone, IAEA, INDC(NDS)-0833, 2021). A site's number counts its element's sites in the structure's order.", "Spin–orbit coupling is left out, which can move the gradients at and beside Sb. In our tests it moved some heavy elements' by next to nothing, and Bi's in Bi₂Se₃ by over half.", "The remaining notes are on the crystal's structure and ground state.", "The gap in r²SCAN is typically 20 to 30% too narrow, by our tests."], "values": {"sites": {"Ba1": {"Vzz_1e21_V_per_m2": -0.79, "asymmetry": 0.0, "isotope": "137Ba", "quadrupole_coupling_size_MHz": 4.53, "highest_NQR_line_MHz": 2.27}, "Ba2": {"Vzz_1e21_V_per_m2": 5.08, "asymmetry": 0.0, "isotope": "137Ba", "quadrupole_coupling_size_MHz": 29.0, "highest_NQR_line_MHz": 14.5}, "Mg": {"Vzz_1e21_V_per_m2": 0.107, "asymmetry": 0.0, "isotope": "25Mg", "quadrupole_coupling_size_MHz": 0.513, "highest_NQR_line_MHz": 0.154}, "Sb": {"Vzz_1e21_V_per_m2": 2.13, "asymmetry": 0.0, "Vzz_axis": "along c", "isotope": "121Sb", "quadrupole_coupling_size_MHz": 28.0, "highest_NQR_line_MHz": 8.4}, "O1": {"Vzz_1e21_V_per_m2": -7.52, "asymmetry": 0.57, "isotope": "17O", "quadrupole_coupling_size_MHz": 4.66, "highest_NQR_line_MHz": 1.32}, "O2": {"Vzz_1e21_V_per_m2": 8.93, "asymmetry": 0.01, "isotope": "17O", "quadrupole_coupling_size_MHz": 5.53, "highest_NQR_line_MHz": 1.66}}}, "structure": {"cell": {"a": 5.859, "c": 14.459}, "sites": [["Ba", "2b", 0, 0, 0.25], ["Ba", "4f", "1/3", "2/3", 0.0891], ["Mg", "2a", 0, 0, 0], ["Sb", "4f", "1/3", "2/3", 0.6512], ["O", "6h", 0.5185, 0.037, 0.25], ["O", "12k", 0.1692, 0.3384, 0.5837]], "relaxed_in": "r²SCAN", "starting_structure": "a measured one from the Crystallography Open Database"}, "ground_state": {"method": "r²SCAN", "program": "dft", "energy_above_hull_meV_per_atom": 0, "magnetic_order": "none"}, "notes_on_the_results": {"notes": ["By Löwdin's projections, Sb's p orbital along the axis of Vzz holds 0.61 electrons, and the two across it 0.61 each on average. These counts move charge from anions to cations, so they compare only between sites with like neighbours, and to about 0.03 electron. In our tests an imbalance of under 0.2 electron followed the gradient poorly."]}, "run_times": {"this_property": ["r²SCAN single point with electric field gradients (30 atoms, 147 k-points): 10 s on 16 vCPUs (Intel Xeon).", "r²SCAN single point (30 atoms, 147 k-points): 11 s on 16 vCPUs (AMD EPYC).", "Together these used 5.6 vCPU-minutes."]}}